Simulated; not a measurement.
{"formula": "C17H19NO2S", "space_group": "Cc", "property": "Bader charges", "method": {"name": "r²SCAN+rVV10, with Bader's analysis of the density", "program": "our DFT code", "known_error": "In our tests on over 100 crystals, our DFT code's and VASP's mean charges of an element differed by 0.01 e in the median, and by about 0.3 e at most, in perchlorates, where our DFT code's match a calculation with all the electrons."}, "notes": ["Sites are numbered by element in the order of the structure's list, and are given only where an element's atoms differ by 0.05 e or more.", "A Bader charge is not an oxidation state: in a salt it's usually smaller, and in an alloy it also counts how the atoms share the space.", "Our own script averages the atoms' charges, and gives any maximum of the density on a bond between two like atoms of a non-metal or metalloid to those atoms.", "The remaining notes are on the crystal's structure and ground state.", "In a crystal of molecules, the gap in r²SCAN+rVV10 was typically 35 to 45% narrower than by G₀W₀ in our tests."], "structure": {"cell": {"a": 13.004, "b": 13.963, "c": 8.969, "beta": 115.54}, "sites": [["C", "4a", 0, 0.0485, 0], ["C", "4a", 0.0026, 0.1366, 0.7695], ["C", "4a", 0.0228, 0.2908, 0.2399], ["C", "4a", 0.1073, 0.1772, 0.8687], ["C", "4a", 0.106, 0.0883, 0.1043], ["C", "4a", 0.1516, 0.4208, 0.7222], ["C", "4a", 0.1581, 0.1528, 0.0357], ["C", "4a", 0.1713, 0.0769, 0.2782], ["C", "4a", 0.2135, 0.4243, 0.9094], ["C", "4a", 0.2685, 0.1312, 0.3415], ["C", "4a", 0.3313, 0.0793, 0.6377], ["C", "4a", 0.3503, 0.1403, 0.5129], ["C", "4a", 0.3914, 0.2077, 0.864], ["C", "4a", 0.4124, 0.1065, 0.8141], ["C", "4a", 0.4398, 0.2003, 0.5621], ["C", "4a", 0.449, 0.4271, 0.3343], ["C", "4a", 0.4762, 0.2743, 0.8348], ["H", "4a", 0.0462, 0.2035, 0.4512], ["H", "4a", 0.0509, 0.441, 0.2611], ["H", "4a", 0.0892, 0.379, 0.448], ["H", "4a", 0.1075, 0.2707, 0.254], ["H", "4a", 0.1464, 0.2277, 0.8169], ["H", "4a", 0.1452, 0.0314, 0.3534], ["H", "4a", 0.1529, 0.4133, 0.9629], ["H", "4a", 0.2503, 0.4954, 0.9494], ["H", "4a", 0.2439, 0.0881, 0.6234], ["H", "4a", 0.2802, 0.3702, 0.957], ["H", "4a", 0.304, 0.2308, 0.7899], ["H", "4a", 0.3409, 0.0033, 0.615], ["H", "4a", 0.3664, 0.4569, 0.2543], ["H", "4a", 0.4077, 0.2077, 0.9939], ["H", "4a", 0.4147, 0.0515, 0.9015], ["H", "4a", 0.4348, 0.338, 0.7639], ["H", "4a", 0.4529, 0.2467, 0.4748], ["H", "4a", 0.4615, 0.3443, 0.1399], ["H", "4a", 0.4583, 0.4999, 0.5507], ["O", "4a", 0.0778, 0.4847, 0.6507], ["O", "4a", 0.1758, 0.355, 0.6466], ["N", "4a", 0.0293, 0.3844, 0.3228], ["S", "4a", 0.2846, 0.1971, 0.1866]], "relaxed_in": "r²SCAN+rVV10", "starting_structure": "a measured one from the Crystallography Open Database"}, "values": {"mean_charges_e": {"C": 0.09, "H": 0.1, "O": -1.28, "N": -1.15, "S": 0.2}, "charges_of_unlike_sites_e": {"C1": -0.04, "C2": -0.04, "C3": 0.32, "C4": -0.02, "C5": -0.01, "C6": 1.72, "C7": -0.24, "C8": -0.01, "C9": -0.07, "C10": -0.21, "C11": 0.01, "C12": 0.0, "C13": -0.02, "C14": 0.3, "C15": -0.05, "C16": -0.04, "C17": 0.0, "H1": 0.02, "H2": 0.54, "H3": 0.52, "H4": 0.06, "H5": 0.1, "H6": 0.09, "H7": 0.06, "H8": 0.03, "H9": 0.03, "H10": 0.01, "H11": 0.06, "H12": 0.04, "H13": 0.05, "H14": 0.01, "H15": 0.08, "H16": 0.04, "H17": 0.07, "H18": 0.04, "H19": 0.06}, "mean_basin_volumes_Å3": {"C": 9.7, "H": 6.1, "O": 18.3, "N": 10.7, "S": 25.5}}, "ground_state": {"method": "r²SCAN+rVV10", "program": "our DFT code", "energy_above_hull_meV_per_atom": 142, "magnetic_order": "none"}, "notes_on_the_results": {"notes": ["The basins leave out 4% of the cell, where the density is under 0.001 electrons per bohr³."]}, "run_times": {"this_property": ["Our DFT code, r²SCAN+rVV10 single point with Bader charges (80 atoms, 60 k-points): 57 s on 16 vCPUs (AMD EPYC)."]}}